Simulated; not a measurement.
{"formula": "RbIO4", "space_group": "I4_1/a", "property": "point defect", "of": {"defect": "Cl on O's site"}, "method": {"name": "HSE06 supercell at one k-point, with the atoms held where r²SCAN left them after a search in PBEsol, and corrected for its size", "program": "VASP 6.6.1, with our DFT code for the band gap and the permittivities, and pydefect 0.10.1 for the correction"}, "notes": ["Charges from +1 to −1 were calculated, in a supercell of 60 atoms whose images lie 11.4 Å apart. There, at one mean-value k-point, away from Γ, VASP relaxed ten defect structures with PBEsol, and then, with r²SCAN, the best at each charge that the defect held. A relaxation stops, often at its first step in the second functional, once it is predicted to gain under 4 meV more in the first or 8 meV in the second, and that gain is counted. One that runs out of steps may have up to 50 meV left. The size correction (after Kumagai and Oba) uses a static permittivity of 4.9 to 5.6 by axis.", "VASP then ran HSE06 on three of the defect's structures and on the perfect cell, with the atoms held. Those are the states that were stable in r²SCAN or might become so, and the hybrid hasn't tested any other charge. The valence-band top is the perfect cell's highest level, moved by r²SCAN's step from its k-point to the true top, and the gap of 4.6 eV is HSE06's by our DFT code. These values leave out spin–orbit coupling, which hardly changes the ground state's gap.", "Only the nearest neighbours are listed, so longer bonds may be left out.", "The remaining notes are on the crystal's structure and ground state.", "The gap in r²SCAN is typically 20 to 30% too narrow, by our tests."], "caution": "Some of these results are doubtful; see the notes after them.", "values": {"host_band_gap_eV": 4.57, "stable_charges": [1, -1], "transition_levels": [{"charges": "+1/-1", "above_valence_band_eV": 2.6, "below_conduction_band_eV": 1.96}]}, "structure": {"origin_choice": 2, "cell": {"a": 5.954, "c": 12.894}, "sites": [["Rb", "4a", 0, 0.25, 0.125], ["I", "4b", 0, 0.25, 0.625], ["O", "16f", 0.1263, 0.0386, 0.7027]], "relaxed_in": "r²SCAN", "starting_structure": "a measured one from the Crystallography Open Database"}, "ground_state": {"method": "r²SCAN", "program": "our DFT code", "energy_above_hull_meV_per_atom": 93, "magnetic_order": "none"}, "notes_on_the_results": {"notes": ["As the Fermi level rises through the gap, the defect's charge goes from +1 to −1. (+1/−1) lies 2.60 eV above the valence-band top and 1.96 eV below the conduction-band bottom. It takes more than one electron at once (negative U), and there the charge 0 lies 0.12 eV higher.", "Counting from the valence-band top, the study from r²SCAN's energies, in the same gap, has (+1/0) at 2.55 eV; (0/−1) at 2.58 eV.", "At a charge of +1, it has 1 I at 2.33 Å and 2 Rb at 3.27 Å, where O had 1 I at 1.78 Å and 2 Rb at 2.91 to 2.98 Å, and one I atom has moved 0.8 Å away from the defect's site. At a charge of −1, it has 1 I at 2.58 Å, 4 O at 2.94 to 3.14 Å and 2 Rb at 3.18 to 3.21 Å, where O had 1 I at 1.78 Å, 4 O at 2.88 to 3.22 Å and 2 Rb at 2.91 to 2.98 Å, and lies 0.3 Å off the site, and one I atom has moved 1.0 Å away from the defect's site.", "At a charge of −1, HSE06 leaves a force of 1.1 eV/Å, net of any in the perfect cell, on an atom, so that state might gain up to some tenths of an eV by relaxing.", "HSE06 often makes so wide a gap too narrow, by a few tenths of an eV or, in the widest, by over 2 eV, so levels may lie further from one edge or both than is given, and one just inside the true gap may be missed."], "on_the_method": {"known_error": "Twenty donors' levels were 0.13 eV from measured ones on average, but the eight deeper than 0.1 eV were 0.3 off and the worst 1.2."}}, "run_times": {"this_property": ["Our DFT code, r²SCAN single point (12 atoms, 36 k-points): 10 s on 4 vCPUs (Intel Xeon).", "Our DFT code, HSE06 single point with band energies (12 atoms, 32 k-points, bands at 1 k-point): 41 s on 16 vCPUs (Intel Xeon).", "Our DFT code, r²SCAN single point with band energies (12 atoms, 75 k-points, bands at 4 k-points): 18 s on 4 vCPUs (Intel Xeon).", "Our DFT code, r²SCAN DFPT Γ-point phonons, permittivity and Born charges with their ground state (12 atoms, 36 k-points, further k-points of its own for the field's response): 31 s on 16 vCPUs (Intel Xeon).", "pydefect, finite-size charge corrections, 11 runs: 2 to 3 s each on 4 vCPUs, summing to 24 s.", "Its runs, timed or not, include those on the perfect crystal, and the semilocal search for the defect's structures."]}}